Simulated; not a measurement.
{"formula": "Ba4TiAs4", "space_group": "P4_2/nmc", "property": "electric field gradients and quadrupole couplings", "method": {"name": "r²SCAN+rVV10", "program": "dft", "known_error": "In our tests on 74 crystals, 83 quadrupole couplings of various elements lay typically 10% from the measured ones, and within 25% four times in five, though small ones can be far off."}, "notes": ["The gradients are for atoms at rest. Vzz is the tensor's principal value of largest size. A coupling is the size of eQVzz/h, for the isotope's tabulated quadrupole moment Q (Stone, IAEA, INDC(NDS)-0833, 2021)."], "caution": "Some of these results are doubtful; see the notes after them.", "structure": {"origin_choice": 2, "cell": {"a": 9.369, "c": 6.943}, "sites": [["Ba", "8g", 0.25, 0.0242, 0.5767], ["Ti", "2a", 0.75, 0.25, 0.75], ["As", "8g", 0.25, 0.5293, 0.0527]], "relaxed_in": "r²SCAN+rVV10", "starting_structure": "a calculated one from the Alexandria database"}, "values": {"sites": {"Ba": {"Vzz_1e21_V_per_m2": 4.08, "asymmetry": 0.57, "isotope": "137Ba", "quadrupole_coupling_size_MHz": 23.3, "highest_NQR_line_MHz": 12.3}, "Ti": {"Vzz_1e21_V_per_m2": 1.06, "asymmetry": 0.0, "isotope": "49Ti", "quadrupole_coupling_size_MHz": 6.32, "highest_NQR_line_MHz": 1.35}, "As": {"Vzz_1e21_V_per_m2": -3.97, "asymmetry": 0.98, "isotope": "75As", "quadrupole_coupling_size_MHz": 29.8, "highest_NQR_line_MHz": 17.1}}}, "ground_state": {"method": "r²SCAN+rVV10", "program": "dft", "energy_above_hull_meV_per_atom": 23, "magnetic_order": "none"}, "notes_on_the_results": {"notes": ["By Löwdin's projections, As's p orbital along the axis of Vzz holds 1.33 electrons, and the two across it 1.36 each on average. These counts move charge from anions to cations, so they compare only between sites with like neighbours, and to about 0.03 electron. In our tests an imbalance of under 0.2 electron followed the gradient poorly.", "Where the asymmetry is near 1, Vzz's sign and axis say little.", "The remaining notes are on the crystal's structure and ground state.", "The crystal lies 23 meV per atom above another structure of this formula, a measured one (COD 1536175) in space group P-43n.", "At its size, the gap in r²SCAN+rVV10 is typically 20 to 40% too narrow, by our tests, and can be under half the real one."]}, "run_times": {"this_property": ["r²SCAN+rVV10 single point with electric field gradients (18 atoms, 72 k-points): 42 s on 4 vCPUs (AMD EPYC).", "r²SCAN+rVV10 single point (18 atoms, 72 k-points): 57 s on 4 vCPUs (AMD EPYC).", "Together these used 6.6 vCPU-minutes."]}}